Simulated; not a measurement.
{"material": "amorphous SiO₂/largely crystalline HfO₂ with an oxide layer of 75% Mo and 25% Ta", "family": "dipole layers between amorphous silica and largely crystalline hafnia", "design": {"dopant": "Ta", "codopant": "Mo", "share": 75}, "added_cations_1e14_per_cm2": {"Mo": 5.44, "Ta": 1.81}, "method": "Learned potentials made this structure. NEP89 quenched the two films, and PET-MAD relaxed them, and then, with every mass set to 25 u, melted the middle of the stack at 5000 K, held it at 3200 K for 4.5 ps, cooled it to 1400 K in 9 ps and then to 100 K, and relaxed it. r²SCAN at 500 eV (PAW, Γ point, dipole correction) then relaxed it for up to 12 steps, towards 0.12 eV/Å. Atoms tagged 0 stayed where the potentials put them, and those tagged 2 moved as one body. The undoped stacks' and crystalline oxides' values were calculated beforehand in the DFT code, with the same PAW files. A threshold shift is the vacuum step of a blank, which is the same stack with a layer of HfO₂, less this stack's.", "check_against_measurements": "This method missed its check: for six elements, differences between mean shifts were 0.32 V off, where 0.25 was allowed and predicting no change gives 0.44. That supports a large change's direction, and not its size. The other quantities are unchecked. No measured shift was compared for Mo.", "limits": "There is no silicon channel, gate metal or fixed charge, and the layer was put at the interface by hand. The potentials have no explicit long-range electrostatics. PET-MAD's energies favour large dipoles more than r²SCAN's do, so it probably exaggerates differences between layers. The slab's free faces can set its gap. The melt's height is fixed by an assumed volume for each oxide, which the added thickness mostly repeats.", "note": "This is one small glass. Its step scatters from glass to glass by 0.6 to 1.2 V, depending on the layer, so only the mean of many is a prediction. A state's shares are as the DFT code divides it among the atoms, and another division would give other shares.", "zero_of_the_shifts": "The blank only adds HfO₂ to HfO₂, which should shift nothing, yet its vacuum step lies 0.26 ± 0.05 V from that of the stack with no layer, for an unknown cause. So the zero of these shifts is unsure by about that much, and those from the blank were mostly more negative than the measured ones.", "threshold_shift_of_all_cells_V": {"mean": -0.42, "standard_error": 0.08, "cells": 127, "mean_from_the_stack_with_no_layer": -0.156}, "r2SCAN": {"vacuum_step_hafnia_less_silica_eV": 0.493, "slab_gap_eV": 1.432, "highest_filled_state_shares": {"O": 0.96, "Si": 0.0, "Hf": 0.04, "Mo": 0.0, "Ta": 0.0}, "lowest_empty_state_shares": {"O": 0.4, "Si": 0.01, "Hf": 0.02, "Mo": 0.49, "Ta": 0.08}, "threshold_shift_V": -2.334, "largest_force_left_eV_per_angstrom": 0.086, "dopants": {"Mo": {"effective_coordination_number": 3.93, "oxygen_bond_angstrom": 1.777, "share_of_its_oxygens_on_Si": 0.08, "share_of_its_oxygens_on_Hf": 0.64}, "Ta": {"effective_coordination_number": 5.06, "oxygen_bond_angstrom": 1.93, "share_of_its_oxygens_on_Si": 0.2, "share_of_its_oxygens_on_Hf": 0.4}}, "Si_O_Si_bridges": 45, "oxygens_on_one_Si": 6, "O_O_bonds": 0}, "structure_from_the_learned_potentials": {"cell_angstrom": [10.5, 10.5, 31.0], "elements": "O Si O Si O O Si Si O Si O Si O O O O Si O O O O Si Si O O O Si O O O O O Si O O O O Si O O O O Si O O Si Si Si O O O Si O O Si O O O O O O Si Si O O O O O Si Si Si Si O Hf O O Hf O O O Hf Hf O O O Hf O Hf O Hf O O Hf O O O O Hf O O O O O Hf Hf O O Hf Hf O O Hf Hf O Hf O O Hf O O O O O O O O Hf O Hf O Hf O O O O O O Hf O O O Hf Hf Hf O O O O O O O O O Mo O Mo O O O Mo O Mo O O Ta O O O O Ta Mo O O O Mo", "tags": "0011100001111100010101111001100101010111011010111111001101100000000000111122222221121211112122221211111121212222222221211112222111221212111121111111111111111111111111111111111", "positions_angstrom": [[10.264, 2.8, 5.59], [2.263, 7.018, 7.135], [3.741, 6.762, 11.17], [7.882, 0.7, 11.908], [5.181, 8.76, 10.466], [3.798, 2.827, 8.38], [10.419, 5.594, 7.63], [8.931, 3.667, 6.099], [3.517, 6.931, 6.132], [5.275, 7.218, 10.944], [5.966, 3.157, 9.868], [4.451, 2.54, 9.864], [7.492, 4.583, 11.501], [4.635, 0.965, 10.309], [2.628, 7.058, 8.715], [5.298, 7.05, 7.955], [6.586, 6.3, 8.548], [1.058, 3.886, 14.967], [7.691, 7.498, 8.613], [8.777, 6.735, 10.88], [1.378, 5.684, 6.951], [0.521, 1.323, 11.886], [1.372, 2.289, 14.86], [8.687, 2.743, 9.956], [8.704, 2.343, 17.43], [4.754, 1.205, 6.438], [3.985, 2.627, 6.775], [7.154, 10.432, 10.681], [3.034, 2.33, 14.923], [5.816, 10.239, 8.409], [1.142, 0.468, 6.22], [8.61, 8.679, 20.709], [9.658, 3.0, 8.66], [5.852, 6.594, 14.843], [2.437, 2.69, 6.227], [1.503, 4.446, 12.561], [10.167, 6.987, 8.407], [7.7, 6.124, 11.927], [3.44, 3.266, 10.922], [9.451, 0.949, 11.871], [7.506, 3.908, 5.313], [1.419, 7.986, 10.684], [5.68, 10.232, 10.009], [3.308, 9.922, 7.53], [8.861, 7.754, 15.846], [5.055, 7.336, 6.368], [0.724, 9.36, 10.114], [9.072, 7.556, 9.494], [5.994, 6.05, 10.016], [7.59, 10.392, 13.304], [9.625, 8.992, 9.995], [1.937, 3.879, 11.133], [1.452, 8.335, 6.627], [1.031, 9.946, 8.627], [2.386, 6.753, 10.256], [0.896, 2.619, 10.934], [5.306, 8.948, 6.145], [1.812, 5.235, 10.251], [8.216, 5.915, 13.473], [5.923, 6.235, 5.503], [10.247, 4.506, 8.812], [1.723, 9.815, 7.205], [6.281, 4.722, 6.074], [6.855, 5.044, 7.563], [4.933, 3.802, 6.146], [8.547, 2.899, 7.482], [9.44, 5.187, 6.409], [0.447, 2.175, 8.075], [0.943, 2.064, 6.506], [4.836, 10.209, 7.103], [1.531, 5.105, 14.012], [7.324, 3.18, 10.76], [8.544, 3.388, 14.644], [0.298, 2.049, 18.048], [0.629, 6.324, 25.624], [0.624, 8.766, 25.685], [9.378, 2.378, 25.263], [2.375, 6.373, 23.665], [4.124, 6.323, 25.622], [2.376, 1.126, 23.681], [2.375, 7.619, 25.254], [6.994, 7.424, 16.396], [0.215, 2.322, 21.666], [9.375, 9.098, 23.872], [0.724, 5.006, 21.958], [5.878, 2.378, 25.263], [10.069, 3.641, 19.258], [3.517, 9.475, 20.197], [7.595, 5.36, 16.329], [2.576, 5.235, 21.231], [5.872, 6.377, 23.664], [1.976, 0.112, 20.085], [0.628, 4.961, 24.147], [2.376, 3.844, 23.866], [7.627, 8.766, 25.687], [0.626, 3.523, 25.682], [4.266, 4.825, 19.466], [9.376, 7.622, 25.256], [7.56, 0.088, 22.036], [3.39, 8.745, 18.238], [4.414, 0.786, 19.681], [1.092, 9.086, 16.175], [4.339, 5.109, 22.065], [9.54, 4.055, 21.335], [4.126, 10.212, 24.163], [0.595, 10.331, 22.11], [9.379, 6.374, 23.668], [0.174, 7.193, 16.12], [7.627, 10.214, 24.166], [5.878, 3.848, 23.868], [7.627, 1.081, 25.64], [2.376, 2.376, 25.263], [0.626, 10.213, 24.164], [9.38, 3.844, 23.864], [7.629, 4.96, 24.145], [0.629, 1.079, 25.64], [4.124, 8.764, 25.684], [9.414, 0.64, 21.43], [4.127, 1.078, 25.639], [0.14, 7.455, 18.316], [4.037, 4.648, 16.383], [7.713, 4.731, 21.992], [3.991, 10.495, 22.008], [5.877, 9.102, 23.876], [7.63, 3.523, 25.678], [5.877, 1.13, 23.681], [5.875, 7.62, 25.254], [5.408, 2.75, 20.981], [3.54, 6.512, 18.532], [9.725, 0.949, 19.375], [4.126, 4.96, 24.146], [2.375, 9.099, 23.872], [5.817, 1.456, 15.087], [9.377, 1.125, 23.682], [7.066, 3.882, 19.216], [7.624, 6.326, 25.618], [0.666, 1.601, 16.118], [1.972, 1.373, 21.655], [9.276, 5.846, 20.055], [2.166, 2.512, 18.357], [4.125, 3.521, 25.679], [5.802, 0.841, 21.37], [3.913, 2.68, 19.23], [5.994, 4.678, 20.996], [0.629, 6.379, 14.382], [4.958, 2.466, 17.474], [3.673, 8.301, 15.124], [5.75, 9.262, 20.443], [5.842, 3.912, 14.547], [3.216, 7.313, 20.379], [6.492, 6.584, 20.306], [2.453, 6.77, 16.783], [7.409, 8.253, 18.217], [2.845, 9.134, 16.495], [8.323, 2.403, 20.987], [10.478, 5.756, 18.767], [1.146, 10.497, 11.19], [2.705, 3.164, 20.947], [10.204, 5.317, 17.055], [6.078, 10.374, 14.359], [5.106, 6.883, 17.303], [7.492, 4.689, 14.697], [4.779, 10.043, 13.348], [7.135, 2.13, 11.987], [4.589, 2.941, 15.756], [1.726, 5.442, 19.268], [3.088, 5.605, 14.116], [6.375, 7.08, 12.146], [6.285, 9.204, 15.685], [4.116, 6.372, 15.487], [7.142, 8.197, 19.974], [6.925, 1.0, 19.3], [1.004, 1.608, 13.411], [3.395, 0.218, 16.361], [7.987, 2.357, 19.05]]}, "structure_after_r2SCAN": {"cell_angstrom": [10.5, 10.5, 31.0], "elements": "O Si O Si O O Si Si O Si O Si O O O O Si O O O O Si Si O O O Si O O O O O Si O O O O Si O O O O Si O O Si Si Si O O O Si O O Si O O O O O O Si Si O O O O O Si Si Si Si O Hf O O Hf O O O Hf Hf O O O Hf O Hf O Hf O O Hf O O O O Hf O O O O O Hf Hf O O Hf Hf O O Hf Hf O Hf O O Hf O O O O O O O O Hf O Hf O Hf O O O O O O Hf O O O Hf Hf Hf O O O O O O O O O Mo O Mo O O O Mo O Mo O O Ta O O O O Ta Mo O O O Mo", "tags": "0011100001111100010101111001100101010111011010111111001101100000000000111122222221121211112122221211111121212222222221211112222111221212111121111111111111111111111111111111111", "positions_angstrom": [[10.264, 2.8, 5.59], [2.263, 7.018, 7.135], [3.778, 6.79, 11.167], [7.988, 0.674, 11.886], [5.313, 8.748, 10.504], [3.798, 2.827, 8.38], [10.419, 5.594, 7.63], [8.931, 3.667, 6.099], [3.517, 6.931, 6.132], [5.331, 7.202, 10.988], [6.019, 3.072, 9.843], [4.485, 2.507, 9.854], [7.489, 4.541, 11.452], [4.657, 0.933, 10.321], [2.628, 7.058, 8.715], [5.298, 7.05, 7.955], [6.586, 6.3, 8.548], [1.539, 3.618, 15.058], [7.691, 7.498, 8.613], [8.782, 6.706, 10.886], [1.378, 5.684, 6.951], [0.641, 1.288, 11.97], [1.729, 2.006, 14.96], [8.727, 2.704, 9.96], [9.174, 1.932, 17.684], [4.754, 1.205, 6.438], [3.985, 2.627, 6.775], [7.238, 10.491, 10.61], [3.381, 1.864, 14.988], [5.816, 10.239, 8.409], [1.142, 0.468, 6.22], [9.106, 8.288, 20.755], [9.658, 3.0, 8.66], [6.198, 6.036, 15.039], [2.437, 2.69, 6.227], [1.73, 4.461, 12.655], [10.167, 6.987, 8.407], [7.753, 6.043, 11.964], [3.529, 3.268, 10.926], [9.55, 0.982, 11.918], [7.506, 3.908, 5.313], [1.432, 7.971, 10.68], [5.74, 10.23, 10.012], [3.308, 9.922, 7.53], [9.287, 7.321, 16.292], [5.055, 7.336, 6.368], [0.743, 9.349, 10.119], [9.073, 7.543, 9.506], [6.001, 6.045, 10.014], [7.744, 10.211, 13.179], [9.642, 8.973, 10.013], [2.038, 3.879, 11.208], [1.452, 8.335, 6.627], [1.031, 9.946, 8.627], [2.416, 6.746, 10.266], [0.993, 2.621, 11.062], [5.306, 8.948, 6.145], [1.85, 5.222, 10.304], [8.326, 5.738, 13.463], [5.923, 6.235, 5.503], [10.247, 4.506, 8.812], [1.723, 9.815, 7.205], [6.281, 4.722, 6.074], [6.855, 5.044, 7.563], [4.933, 3.802, 6.146], [8.547, 2.899, 7.482], [9.44, 5.187, 6.409], [0.447, 2.175, 8.075], [0.943, 2.064, 6.506], [4.836, 10.209, 7.103], [1.864, 4.924, 14.174], [7.356, 3.118, 10.76], [9.042, 3.218, 14.394], [0.766, 1.659, 18.254], [1.14, 5.846, 25.89], [1.135, 8.288, 25.952], [9.89, 1.9, 25.529], [2.886, 5.895, 23.931], [4.635, 5.845, 25.888], [2.887, 0.647, 23.947], [2.886, 7.141, 25.52], [7.386, 6.931, 16.582], [0.721, 1.859, 21.931], [9.886, 8.62, 24.138], [1.226, 4.523, 22.24], [6.389, 1.9, 25.529], [10.58, 3.21, 19.514], [4.016, 9.026, 20.518], [8.131, 4.923, 16.322], [3.069, 4.744, 21.534], [6.383, 5.899, 23.93], [2.496, -0.337, 20.348], [1.139, 4.482, 24.413], [2.887, 3.365, 24.132], [8.138, 8.288, 25.953], [1.137, 3.044, 25.948], [4.788, 4.355, 19.69], [9.887, 7.143, 25.522], [8.078, -0.379, 22.28], [3.987, 8.3, 18.534], [4.924, 0.336, 19.931], [1.545, 8.665, 16.594], [4.842, 4.627, 22.32], [10.03, 3.587, 21.65], [4.637, 9.734, 24.429], [1.104, 9.872, 22.362], [9.89, 5.895, 23.934], [0.598, 6.796, 16.521], [8.138, 9.736, 24.432], [6.388, 3.37, 24.134], [8.138, 0.602, 25.906], [2.888, 1.897, 25.53], [1.137, 9.734, 24.43], [9.891, 3.366, 24.13], [8.14, 4.482, 24.411], [1.14, 0.6, 25.906], [4.635, 8.286, 25.95], [9.93, 0.174, 21.676], [4.638, 0.6, 25.905], [0.638, 7.002, 18.69], [4.349, 4.14, 16.361], [8.196, 4.25, 22.258], [4.496, 10.057, 22.275], [6.388, 8.624, 24.142], [8.141, 3.044, 25.944], [6.388, 0.651, 23.947], [6.386, 7.142, 25.52], [5.918, 2.305, 21.233], [4.041, 6.06, 18.844], [10.247, 0.542, 19.6], [4.637, 4.481, 24.413], [2.886, 8.62, 24.138], [5.956, 0.762, 15.188], [9.888, 0.646, 23.948], [7.563, 3.436, 19.483], [8.135, 5.847, 25.884], [1.051, 1.348, 16.249], [2.478, 0.917, 21.938], [9.786, 5.374, 20.389], [2.644, 2.078, 18.584], [4.636, 3.043, 25.946], [6.319, 0.408, 21.642], [4.403, 2.212, 19.462], [6.495, 4.234, 21.247], [0.936, 6.118, 14.696], [5.385, 2.074, 17.623], [4.233, 7.993, 15.56], [6.236, 8.817, 20.749], [6.324, 3.302, 14.767], [3.74, 6.862, 20.669], [7.016, 6.143, 20.488], [2.93, 6.341, 17.093], [7.626, 7.911, 18.369], [3.304, 8.779, 16.88], [8.837, 1.939, 21.242], [10.993, 5.283, 19.11], [1.198, 10.477, 11.185], [3.213, 2.692, 21.181], [10.705, 4.896, 17.372], [6.362, 9.791, 14.319], [5.574, 6.304, 17.523], [7.837, 4.351, 14.686], [5.053, 9.344, 13.364], [7.211, 2.09, 12.014], [4.957, 2.41, 15.891], [2.259, 4.987, 19.571], [3.401, 5.479, 14.262], [6.419, 6.988, 12.198], [6.921, 8.597, 15.509], [4.463, 5.942, 15.74], [7.585, 7.787, 20.145], [7.419, 0.551, 19.57], [1.212, 1.448, 13.481], [3.699, -0.087, 16.791], [8.482, 1.908, 19.318]]}, "run_times": ["melt and quench of 2 cells with the learned potential PET-MAD, 64 runs (175 atoms): 2,414 to 6,155 s each on 4 vCPUs (AMD EPYC, Intel Xeon).", "r²SCAN relaxation, 128 runs (175 atoms): 132 to 1,248 s each on 16 vCPUs (AMD EPYC, Intel Xeon).", "HSE06 single point, 4 runs (175 atoms): 655 to 1,782 s each on 16 vCPUs (AMD EPYC, Intel Xeon)."]}